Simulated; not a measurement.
{"formula": "DyCu2Ge2", "space_group": "I4/mmm", "property": "surface energy and work function", "of": {"face": "(0 0 1)", "terminations": ["Dy, with Ge at 1.22 Å beneath it as cut", "Ge, with 2 Cu at 1.34 Å beneath it as cut"]}, "method": {"name": "r²SCAN on a slab", "program": "our DFT code", "known_error": "In our r²SCAN tests, work functions were 0.2 eV too low on average and up to 0.7 (37 faces of 16 crystals), and five elements' mean surface energies within 21% of measurement; compounds' are untested."}, "notes": ["The surface stress is rough: in our test on one face of a metal, it went from 0.8 to 1.9 N/m with the mesh and the thickness.", "The cut breaks 24.7 Dy–Cu (3.26 Å), 24.7 Dy–Ge (3.10 Å) and 6.2 Ge–Ge (2.44 Å) bonds per nm², for the two new faces together.", "The slab's two sides differ, so its energy and stress are their means, and any pair of numbers is in the order of the terminations.", "The slab is bare and stoichiometric. A learned potential (PET-OMat) chose its cut and starting positions, from which r²SCAN relaxed it, with its middle held. A reconstruction may have been missed, and no other thickness was tried.", "The remaining notes are on the crystal's structure and ground state.", "Dy is calculated as trivalent, with its 4f electrons held in the core, so their moment and levels are left out. Its PAW file is pslibrary's, regenerated with an added f projector that was set by agreement with VASP."], "caution": "Some of these results are doubtful; see the notes after them.", "structure": {"cell": {"a": 4.023, "c": 10.241}, "sites": [["Dy", "2a", 0, 0, 0], ["Cu", "4d", 0, 0.5, 0.25], ["Ge", "4e", 0, 0, 0.3807]], "relaxed_in": "r²SCAN", "starting_structure": "a calculated one from the Materials Project", "slab": {"atoms": 15, "thickness_A": 15.4, "surface_cell": {"a": 4.02, "b": 4.02, "gamma": 90.0}}}, "values": {"mean_surface_energy_J_per_m2": 1.58, "work_function_eV": [2.43, 4.74], "mean_tensile_surface_stress_averaged_over_directions_N_per_m": -0.4, "outer_atoms_move_out_from_slab_middle_A": [{"Dy": -0.48}, {"Ge": -0.08}]}, "ground_state": {"method": "r²SCAN", "program": "our DFT code", "energy_above_hull_meV_per_atom": 0, "magnetic_order_without_4f_moments": "none"}, "notes_on_the_results": {"notes": ["The final run, on a finer mesh than the relaxation's, leaves forces of up to 0.08 eV/Å, so the moves are rough.", "Another cut of this face gives 1.54 J/m²."]}, "run_times": {"this_property": ["The learned potential PET-OMat, first guess at the structure, which DFT may not use (5 atoms): 7 s on 4 vCPUs (AMD EPYC).", "The learned potential PET-OMat, screening and relaxations of candidate slabs, 3 runs (at most 112 atoms): from 30 s (1 face) to 2.7 min (13 faces) on 16 vCPUs (AMD EPYC), summing to 3.9 min.", "Our DFT code, r²SCAN relaxation in a fixed cell (30 atoms, 45 k-points, cell with vacuum, 6 steps): 6.1 min on 4 vCPUs (Intel Xeon Platinum 8259CL).", "Our DFT code, r²SCAN single point (30 atoms, 98 k-points, cell with vacuum): 5 s on one H100 GPU.", "Our DFT code, r²SCAN single point (5 atoms, 2,450 k-points): 64 s on 4 vCPUs (Intel Xeon 6975P-C).", "Our DFT code, r²SCAN relaxation in a fixed cell, 4 runs (cell with vacuum): from 17 s (15 atoms, 81 k-points, 4 steps) to 76 s (40 atoms, 36 k-points, 5 steps) on 16 vCPUs (AMD EPYC), summing to 3.1 min.", "Our DFT code, r²SCAN single point, 3 runs: from 44 s (5 atoms, 2,548 k-points) to 66 s (15 atoms, 196 k-points, cell with vacuum) on 4 vCPUs (AMD EPYC), summing to 2.9 min.", "Our DFT code, r²SCAN single point, 5 runs: from 22 s (10 atoms, 1,260 k-points) to 79 s (20 atoms, 196 k-points, cell with vacuum) on 16 vCPUs (AMD EPYC), summing to 4.3 min.", "Together these used 3.7 vCPU-hours and 5 s of an H100.", "These runs were for 5 cuts of its faces together."]}}